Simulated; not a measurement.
{"formula": "SrPtGa", "space_group": "Pnma", "property": "relaxed structure and formation energy", "method": {"name": "r²SCAN", "program": "our DFT code", "known_error": "On alloys and other crystals with few anions or none in our tests, it missed measured formation enthalpies by 0.05 eV per atom and volumes by 1.5% on average. Its competing phases and elements may have used any of our builds. Put on one zero, their energies agreed within 0.13 meV per atom in nine of ten, but about one magnetic run in fifty ended in another state."}, "notes": ["A learned potential took the relaxation's first steps, and DFT finished it. No distortion of lower symmetry was looked for, except any that an order of spins or orbitals brings, so the crystal may be unstable against one.", "The values with spin–orbit coupling rest on a further run, with no atom moved. All the others leave it out. In our tests on six compounds, our DFT code and VASP differed by 0.01 eV per atom on average in the coupling's effect on the formation energy.", "The hull is built from a list of measured and predicted phases of these elements, in the same method. Most of those were relaxed by a learned potential and then loosely by DFT, which in a few left the potential's cell as it was.", "In our tests the cohesive energies of 22 transition metals missed by 0.4 eV per atom on average, and a compound carries its elements' errors in proportion.", "The states at the Fermi level are averaged over about 0.1 eV.", "The formation energy is relative to fcc Sr (ferromagnetic in r²SCAN, unlike the real metal; the moments lower that metal by about 8 meV per Sr atom), fcc Pt and α-Ga."], "values": {"formation_energy_eV_per_atom": -0.87, "energy_above_hull_meV_per_atom": 50, "cohesive_energy_eV_per_atom": 4.31, "band_gap_eV": 0.0, "states_at_fermi_level_per_eV_per_atom": 0.77, "unenhanced_sommerfeld_coefficient_mJ_per_K2_per_mol_of_atoms": 1.81, "density_g_per_cm3": 8.92, "volume_Å3_per_atom": 21.88, "magnetic_order": "none", "formation_energy_with_spin_orbit_eV_per_atom": -0.844, "band_gap_with_spin_orbit_eV": 0.0, "states_at_fermi_level_with_spin_orbit_per_eV_per_atom": 0.71, "dimensions_of_bonding": 3, "is_polar": false, "nearest_neighbours_Å": {"Pt–Ga": 2.66, "Sr–Pt": 3.12}, "neighbours": {"Sr": "6 Pt at 3.12 to 3.51 Å, 6 Ga at 3.19 to 3.43 Å and 2 Sr at 3.67 Å", "Pt": "4 Ga (1 at 2.66 and 3 at 2.68 Å) and 6 Sr at 3.12 to 3.51 Å", "Ga": "4 Pt (1 at 2.66 and 3 at 2.68 Å) and 6 Sr at 3.19 to 3.43 Å"}, "shortest_distances_of_other_pairs_Å": {"Ga–Ga": 3.57, "Pt–Pt": 3.97}, "lowest_mixture_of_other_formulas": [{"formula": "Sr3Pt3Ga2", "space_group": "Pnma", "share_of_atoms": 0.667, "formation_energy_eV_per_atom": -0.936, "structure_is_from": "Alexandria"}, {"formula": "SrPtGa2", "space_group": "Cmcm", "share_of_atoms": 0.333, "formation_energy_eV_per_atom": -0.835, "structure_is_by_analogy": true}], "energy_above_that_mixture_meV_per_atom": 33}, "structure": {"cell": {"a": 7.458, "b": 4.588, "c": 7.672}, "sites": [["Sr", "4c", 0.0112, 0.25, 0.1866], ["Pt", "4c", 0.3089, 0.25, 0.9], ["Ga", "4c", 0.1644, 0.25, 0.58]], "relaxed_in": "r²SCAN", "before_relaxation": {"source": "a calculated one from the Alexandria database", "space_group": "Pnma", "cell": {"a": 7.491, "b": 4.529, "c": 7.939}, "sites": [["Sr", "4c", 0.0155, 0.25, 0.1866], ["Pt", "4c", 0.2986, 0.25, 0.8953], ["Ga", "4c", 0.1583, 0.25, 0.5729]]}}, "notes_on_the_results": {"notes": ["The crystal lies 50 meV per atom above another structure of this formula, one from Alexandria in space group P2_13. That structure has a formation energy of −0.920 eV per atom and 25.1 Å³ per atom, and is listed with 12 atoms in its primitive cell. On its own mesh of k-points, that structure's gap is zero in r²SCAN.", "The relaxed crystal is itself among the listed phases, one built by analogy with a form of SrPtIn.", "No lower state came from starting with parallel or opposed spins."]}, "run_times": {"relaxation_and_ground_state": ["The learned potential PET-MAD, first guess at the structure, which DFT may not use (12 atoms): 14 s on 4 vCPUs (AMD EPYC).", "Our DFT code, r²SCAN single point, 7 runs (12 atoms): from 18 s (128 k-points, light settings) to 63 s (128 k-points, spin-polarised, light settings) on 4 vCPUs (Intel Xeon), summing to 4.2 min.", "Our DFT code, r²SCAN single point, 4 runs: from 9 s (12 atoms, 350 k-points) to 39 s (24 atoms, 64 k-points, spin-polarised, light settings) on 16 vCPUs (Intel Xeon), summing to 99 s.", "Our DFT code, r²SCAN relaxation (12 atoms, 160 k-points, 5 steps): 12 s on 16 vCPUs (Intel Xeon).", "Our DFT code, r²SCAN single point with band energies (12 atoms, 200 k-points, bands at 141 k-points): 29 s on 16 vCPUs (Intel Xeon).", "Our DFT code, r²SCAN single point with density of states (12 atoms, 64 k-points, 512-point k-mesh for the density of states): 14 s on 16 vCPUs (Intel Xeon).", "Our DFT code, r²SCAN+SOC single point with density of states (12 atoms, 64 k-points, 512-point k-mesh for the density of states): 54 s on 16 vCPUs (Intel Xeon).", "Together these used 73 vCPU-minutes."]}}